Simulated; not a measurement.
{"formula": "Mg3Ni2Ga3", "space_group": "Cmcm", "property": "optical response and colour of a metal", "method": {"name": "r²SCAN", "program": "dft", "known_error": "In our tests on 21 metals, its reflectance near 633 nm missed the measured one by 4 percentage points in the median, but by 19 to 28 in copper, TiN and AuAl₂, and in an earlier test by 38 in VN."}, "notes": ["The spectrum is that of independent particles, without local fields or spin–orbit coupling. The free electrons' damping isn't calculated, but taken as 0.1 eV. The transitions between bands are smeared by 0.1 eV, and their lifetimes, which would smooth peaks and dips, are left out.", "A reflectance is a flat surface's at normal incidence, and the colour is that of its mirror reflection in daylight. They and ε are means over polarisations. The film is free-standing and has that mean ε, and the sunlight is AM1.5G. The sphere is far smaller than the wavelength, and a value for a range is a mean over photon energy. The dip is the lowest clear local minimum from 390 to 750 nm, and its place is only rough.", "The lowest plasmon is taken as the first energy at which ε₁ rises through zero with an ε₂ under 2, or under 5 if that zero is sharp. The strongest peak of energy loss can lie far higher. Over 8 eV ε₁ often grazes zero, so the plasmon can be many eV wide, and another zero could have counted. Its energy hasn't been tested against measurement."], "structure": {"cell": {"a": 4.087, "b": 9.594, "c": 13.312}, "sites": [["Mg", "4c", 0, 0.1395, 0.25], ["Mg", "8f", 0, 0.4247, 0.1104], ["Ni", "8f", 0, 0.2887, 0.602], ["Ga", "4c", 0, 0.8437, 0.25], ["Ga", "8f", 0, 0.1292, 0.0389]], "relaxed_in": "r²SCAN", "starting_structure": "a calculated one from the Alexandria database"}, "values": {"unscreened_plasma_energy_of_free_electrons_eV": 5.57, "least_unscreened_plasma_energy_over_polarisations_eV": 4.15, "polarisation_of_plasmon_and_onset": "along a", "lowest_plasmon_eV": 14.1, "interband_onset_eV": null, "reflectance_percent": {"450 nm": 53, "550 nm": 60, "633 nm": 67, "650 nm": 68}, "permittivity_at_633_nm": {"ε1": -11, "ε2": 15}, "dip_in_reflectance": {"wavelength_nm": 460, "reflectance_percent": 53}, "interband_ε2": {"0.5 eV": 83, "0.75 eV": 64, "1 eV": 39, "1.25 eV": 28, "1.5 eV": 22, "2 eV": 14, "3 eV": 15, "5 eV": 4.8}, "plasmonic_quality_−ε1/ε2_at_633_nm": 0.74, "colour_CIELAB": {"L*": 82, "a*": 4, "b*": 7, "C*": 8}, "sunlight_absorbed_by_an_opaque_piece_percent": 30, "daylight_through_a_10_nm_film_percent": 29, "width_of_hyperbolic_range_eV": 0.0, "absorption_of_a_small_sphere_in_water_um2_per_um3": {"400 to 700 nm": 17, "700 to 1350 nm": 3.6}, "mean_interband_ε2_from_800_to_2500_nm": 45}, "ground_state": {"method": "r²SCAN", "program": "dft", "energy_above_hull_meV_per_atom": 55, "magnetic_order": "none"}, "notes_on_the_results": {"notes": ["The free electrons' plasma energy is 5.57 eV (6.3 along a, 4.1 along b and 6.0 along c). The plasmon is given for light polarised along a, where the crystal conducts best. That polarisation's ε₁ first rises through zero at 2.62 eV, but with an ε₂ of 11 that is too damped to count as a plasmon. The lowest zero that is sharp, or has little loss, is the plasmon at 14.10 eV.", "For light polarised along a, the ε₂ of the transitions between bands is already over 1 at 0.3 eV, the lowest energy that is looked at, so no onset is given. A clear window, in which it stays under 1 just above the plasmon, is looked for only where the plasmon lies under 5 eV.", "At 633 nm, depending on the polarisation, it reflects 69% along a, 64% along b and 69% along c, a contrast of 5 points.", "The absorption of a small sphere of it in water has no strong, clear peak between 0.5 and 5 eV, but rises to 110 μm² per μm³ by 5 eV. The sphere's plasmon needs ε₁ near −3.5 and a small ε₂.", "From 2.62 eV to 2.89 eV, ε₁ is negative for one polarisation and positive for another. But to count as hyperbolic it has to be larger in size than ε₂ in both, and no such range is 0.05 eV wide. Within that stretch it comes nearest at 2.72 eV, where ε is 0.89 + 13i along a, −3.9 + 14i along b and −6.6 + 14i along c."]}, "run_times": {"this_property": ["r²SCAN single point with independent-particle optics (16 atoms, 288 k-points, 144-point k-mesh for the optics, 206 bands, k·p interpolation between the k-points): 2.0 min on 16 vCPUs (Intel Xeon)."]}}